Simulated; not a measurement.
{"formula": "Sr2CaNi9", "space_group": "R-3m", "property": "orbital make-up of the electronic states", "method": {"name": "r²SCAN, with Löwdin's projections of the states", "program": "our DFT code", "known_error": "In our tests on 61 crystals, our DFT code and VASP agreed within 0.05 eV on a centre and 1 point on a share nine times in ten, but another choice of orbitals often changes a share by 10 to 60% of itself, and typically moves a centre by 0.1 eV, or by 0.3 for an early metal's d and 0.7 for a metal's p."}, "notes": ["Our DFT code projects the states on free atoms' orbitals, made orthogonal by Löwdin's method, and our own script averages over energy, so counts and shares are approximate.", "A shell's centre is the mean energy of the middle 80% of its filled states, over all its element's atoms, and its marks are the means around their 10% and 90% points. Its count includes its share of the bonds, so a formally empty shell has one too.", "Energies are from the Fermi level, and states are counted down to −12 eV. A shell may have gaps between its marks, so its centre is a mean and needn't be a level. Weight in a distant band can pull a mark far out, and the centre too.", "Densities of states are of both spins, and are converged to about 5%, except beside narrow peaks and in dips. Those at the Fermi level are averaged over about 0.1 eV, so beside a steep edge they take in its tail.", "The rest of the states lies in shells that aren't named, such as most elements' outer s, or in no orbital, as between the atoms. Most metals' empty p shells aren't projected on, so their neighbours' counts and shares take in part of that weight.", "The empty d shells of Sr and Ca are projected on for the shares, and not for the counts.", "The d shells of Sr and Ca are wide enough to take in part of the neighbours' states, so their weight at the Fermi level can be too high.", "The remaining notes are on the crystal's structure and ground state.", "r²SCAN can give a metal moments that are too large, or that the real one lacks, and can choose the wrong order."], "caution": "The crystal's structure or ground state is in some doubt; see the notes after the results.", "structure": {"cell": {"a": 5.028, "c": 24.648}, "sites": [["Sr", "6c", 0, 0, 0.1394], ["Ca", "3a", 0, 0, 0], ["Ni", "3b", 0, 0, 0.5], ["Ni", "6c", 0, 0, 0.3317], ["Ni", "18h", 0.164, 0.836, 0.4107]], "relaxed_in": "r²SCAN", "starting_structure": "a calculated one from the Alexandria database"}, "values": {"filled_shells": {"Ni 3d": {"electrons_per_atom": 8.9, "centre_eV": -1.73, "lower_mark_eV": -3.2, "upper_mark_eV": -0.6}}, "states_at_the_fermi_level_per_eV_per_atom": 0.7, "mean_states_per_eV_per_atom_in_ranges_from_the_fermi_level": {"−1.5 to 0 eV": 2.13, "−0.3 to 0 eV": 0.89, "0 to 0.3 eV": 0.6, "0 to 1.5 eV": 0.53}, "shares_at_the_fermi_level_percent": {"Ni 3d": 80, "Sr 4d": 5, "Ca 3d": 1, "the rest": 13}, "states_at_the_fermi_level_per_eV_per_atom_of_its_element": {"Sr 4d": 0.23, "Ca 3d": 0.12, "Ni 3d": 0.74}}, "ground_state": {"method": "r²SCAN", "program": "our DFT code", "energy_above_hull_meV_per_atom": 62, "magnetic_order": "ferromagnetic", "kind_of_order_is_decided_in_this_method": false}, "notes_on_the_results": {"notes": ["Within 1.5 eV of the Fermi level the density of states, per eV and atom and averaged over about 0.1 eV, is highest (3.43) at −1.10 eV. It stays above half of that from −2.63 to −0.43 eV, which reaches beyond those 1.5 eV. Within 1.5 eV of the Fermi level it is lowest (0.37) at +0.85 eV.", "The remaining notes are on the crystal's structure and ground state.", "The magnetic order is undecided, since the lowest states are too close to rank with confidence."]}, "run_times": {"this_property": ["Our DFT code, r²SCAN single point with density of states, 2 runs (12 atoms, 8×8×8 k-mesh, 15×15×15 k-mesh for the density of states, spin-polarised): 84 s to 2.9 min each on 16 vCPUs.", "Of these, the runs added for the analysis of the shells (methods run: r²SCAN) used 46 vCPU-minutes.", "Of these, the runs added for the analysis of the Fermi level (methods run: r²SCAN) used 22 vCPU-minutes.", "A calculation may also rest on runs that weren't added for it."]}}